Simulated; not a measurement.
{"formula": "BaSrSi4", "space_group": "C222_1", "property": "electric field gradients and quadrupole couplings", "method": {"name": "r²SCAN", "program": "dft", "known_error": "In our tests on 74 crystals, 83 quadrupole couplings of various elements lay typically 10% from the measured ones, and within 25% four times in five, though small ones can be far off."}, "notes": ["The gradients are for atoms at rest. Vzz is the tensor's principal value of largest size. A coupling is the size of eQVzz/h, for the isotope's tabulated quadrupole moment Q (Stone, IAEA, INDC(NDS)-0833, 2021). A site's number counts its element's sites in the structure's order."], "caution": "Some of these results are doubtful; see the notes after them.", "structure": {"cell": {"a": 9.355, "b": 9.43, "c": 6.642}, "sites": [["Ba", "4b", 0, 0.1244, 0.25], ["Sr", "4a", 0.3751, 0, 0], ["Si", "8c", 0.1268, 0.2093, 0.7917], ["Si", "8c", 0.2021, 0.3769, 0.0466]], "relaxed_in": "r²SCAN", "starting_structure": "a calculated one from the Materials Project"}, "values": {"sites": {"Ba": {"Vzz_1e21_V_per_m2": 4.42, "asymmetry": 0.09, "Vzz_axis": "towards a neighbouring Si", "isotope": "137Ba", "quadrupole_coupling_size_MHz": 25.2, "highest_NQR_line_MHz": 12.6}, "Sr": {"Vzz_1e21_V_per_m2": 2.46, "asymmetry": 0.01, "isotope": "87Sr", "quadrupole_coupling_size_MHz": 18.2, "highest_NQR_line_MHz": 3.03}, "Si1": {"Vzz_1e21_V_per_m2": -4.52, "asymmetry": 0.11}, "Si2": {"Vzz_1e21_V_per_m2": -4.25, "asymmetry": 0.12}}}, "ground_state": {"method": "r²SCAN", "program": "dft", "energy_above_hull_meV_per_atom": 13, "magnetic_order": "none"}, "notes_on_the_results": {"notes": ["Among the atoms of Ba, Vzz lies along 2 different directions.", "At Sr, Si1 and Si2, a coarser mesh of k-points may change the gradient by up to a quarter, or by 0.04 × 10²¹ V/m² where it is small.", "The remaining notes are on the crystal's structure and ground state.", "Learned potentials relaxed some other structures of this formula and put them higher, and DFT didn't calculate them, so one may still be lower.", "The ground state's bands, in r²SCAN, touch or overlap only slightly, and that functional can close a real gap."]}, "run_times": {"this_property": ["r²SCAN single point with electric field gradients, 2 runs (12 atoms): 12 s (320 k-points) and 16 s (640 k-points) on 16 vCPUs (AMD EPYC)."]}}